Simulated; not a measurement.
{"formula": "ZrMo2O8", "space_group": "C2/c", "property": "electric field gradients and quadrupole couplings", "method": {"name": "r²SCAN", "program": "dft", "known_error": "In our tests on 74 crystals, 83 quadrupole couplings of various elements lay typically 10% from the measured ones, and within 25% four times in five, though small ones can be far off."}, "notes": ["The gradients are for atoms at rest. Vzz is the tensor's principal value of largest size. A coupling is the size of eQVzz/h, for the isotope's tabulated quadrupole moment Q (Stone, IAEA, INDC(NDS)-0833, 2021). A site's number counts its element's sites in the structure's order.", "The remaining notes are on the crystal's structure and ground state.", "In a wide-gap oxide of Ti, V, Nb, Ta, Mo or W, the gap in r²SCAN is typically 0 to 15% below the measured edge of absorption, by our tests."], "caution": "Some of these results are doubtful; see the notes after them.", "structure": {"cell": {"a": 11.483, "b": 7.919, "c": 7.48, "beta": 122.29}, "sites": [["Zr", "4e", 0, 0.0198, 0.25], ["Mo", "8f", 0.2172, 0.2782, 0.7584], ["O", "8f", 0.0939, 0.1134, 0.5805], ["O", "8f", 0.1324, 0.4619, 0.6655], ["O", "8f", 0.1465, 0.2036, 0.2871], ["O", "8f", 0.1536, 0.1646, 0.9384]], "relaxed_in": "r²SCAN", "starting_structure": "a measured one from the Crystallography Open Database"}, "values": {"sites": {"Zr": {"Vzz_1e21_V_per_m2": 4.08, "asymmetry": 0.41, "isotope": "91Zr", "quadrupole_coupling_size_MHz": 17.4, "highest_NQR_line_MHz": 5.06}, "Mo": {"Vzz_1e21_V_per_m2": -14.8, "asymmetry": 0.72, "isotope": "95Mo", "quadrupole_coupling_size_MHz": 7.87, "highest_NQR_line_MHz": 2.18}, "O1": {"Vzz_1e21_V_per_m2": 4.56, "asymmetry": 0.95, "Vzz_axis": "at 22° to its shortest bond (to Mo)", "isotope": "17O", "quadrupole_coupling_size_MHz": 2.82, "highest_NQR_line_MHz": 0.752}, "O2": {"Vzz_1e21_V_per_m2": 1.78, "asymmetry": 0.73, "Vzz_axis": "at 79° to its shortest bond (to Mo)", "isotope": "17O", "quadrupole_coupling_size_MHz": 1.1, "highest_NQR_line_MHz": 0.304}, "O3": {"Vzz_1e21_V_per_m2": -4.24, "asymmetry": 0.2, "Vzz_axis": "at 75° to its shortest bond (to Mo)", "isotope": "17O", "quadrupole_coupling_size_MHz": 2.63, "highest_NQR_line_MHz": 0.782}, "O4": {"Vzz_1e21_V_per_m2": -3.42, "asymmetry": 0.95, "Vzz_axis": "at 86° to its shortest bond (to Mo)", "isotope": "17O", "quadrupole_coupling_size_MHz": 2.11, "highest_NQR_line_MHz": 0.563}}}, "ground_state": {"method": "r²SCAN", "program": "dft", "energy_above_hull_meV_per_atom": 0, "magnetic_order": "none"}, "notes_on_the_results": {"notes": ["By Löwdin's projections, O1's p orbital along the axis of Vzz holds 1.54 electrons, and the two across it 1.68 each on average; O3's p orbital along the axis of Vzz holds 1.68 electrons, and the two across it 1.56 each on average; O4's p orbital along the axis of Vzz holds 1.73 electrons, and the two across it 1.61 each on average. These counts move charge from anions to cations, so they compare only between sites with like neighbours, and to about 0.03 electron. So small an imbalance says little about the gradient.", "Where the asymmetry is near 1, Vzz's sign and axis say little."]}, "run_times": {"this_property": ["r²SCAN single point with electric field gradients (22 atoms, 144 k-points): 5 s on 16 vCPUs (AMD EPYC).", "r²SCAN single point (22 atoms, 144 k-points): 7 s on 16 vCPUs (AMD EPYC).", "Together these used 3.2 vCPU-minutes."]}}